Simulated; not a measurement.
{"property": "migration barrier of a dopant or an impurity", "host": "LaAlO3", "host_structure": "rhombohedral", "guest": "Cl", "defect": "interstitial Cl", "charge": 1, "unpaired_electrons": 0, "choice_of_charge": "A rough first look in r²SCAN tried the charges +1 and −1. This one was taken as the lowest of those over part of the gap. It needn't be the stable one at a given Fermi level.", "definition": "The highest point of the lowest path that was found on which the guest can travel without end in at least one direction, counted from the defect's lowest form (a form is a relaxed local minimum), at a fixed charge and spin. As for diffusion in equilibrium, the path needn't pass through that form, though a guest that starts there has to get out of it first. The guest may take a host atom's site while that atom stays beside it (within 3.3 Å for the lowest form, unless the path has a lower one, and about 4.7 Å on the way, or 0.3 Å more in the larger cell). It leaves out the energy to form the defect, and any trapping at others.", "method": "Plane-wave PAW DFT in our DFT code, on the host's r²SCAN lattice, with the supercell fixed and all atoms free. Forms were relaxed from many starts and joined by climbing-image elastic bands, in r²SCAN at 420 eV, in 80 sites with one mean-value k-point. The search then went on from its low forms and hops in 270 sites with the Γ point. In all it took 178 relaxations and 181 bands in r²SCAN. r²SCAN's barrier is from single points on the deciding structures, at 520 eV with one mean-value k-point. HSE06's adds to each of those the change from r²SCAN to HSE06 in the 80-site cell, where both relaxed the forms and the bands. HSE06 had no search of its own. The barrier has no spin polarisation. Single points at 420 eV, with the searches' k-points, then tested the lowest form and the highest saddle against r²SCAN's triplet and, if that lay under 2.5 eV above, against a start with opposite spins. Warnings about magnetism can come from those. A charged cell has a uniform background, and no correction, which would nearly cancel in a barrier. There is no zero-point, thermal, spin–orbit or added dispersion term.", "known_errors": "Against measured barriers of interstitials, r²SCAN missed 13 in covalent semiconductors, mostly silicon, by 0.11 eV on average (at worst 0.75 too low); 5 of H, Li and He in TiO₂, SnO₂ and In₂O₃ by 0.42 eV on average (at worst 1.15 too low); and 10 loosely measured ones, most in nitrides, by 0.43 eV on average (at worst 1.15 too low). HSE06 did about as well. None was of a halogen or in HfO₂, ZrO₂ or Al₂O₃, and a measured barrier can include trapping or be along a harder direction. The search can miss a lower form or path. A second one, with other random starts and twice the effort, moved 3 of 97 barriers by over 0.1 eV. VASP, on the same structures, came within 0.02 eV of 18 r²SCAN barriers of closed-shell defects in hosts with a gap, on average, and 0.11 at worst.", "migration_barrier_eV": {"r2SCAN": 1.7, "HSE06": 2.02}, "r2SCAN_barrier_is_for_travel": "in all three dimensions, to within about 0.05 eV", "directions": {"about": "These are r²SCAN's as relaxed, and those by extent count from form A. Directions and planes are in the conventional cell, and stand for their equivalents, which together may span more dimensions than one path does. All but the lowest had a lighter search, and so are upper bounds.", "r2SCAN_barriers_by_extent_of_travel_eV": {"within the (0 0 1) plane": 1.7, "in all three dimensions": 1.72}, "if_it_never_rests_on_a_host_site": {"r2SCAN_barrier_eV": 0.78, "from_a_form_whose_r2SCAN_energy_is_eV": 1.33, "which_is": "Cl 0.8 Å from a site of O, with a displaced O atom 1.6 Å from it. Nearest to the guest are 1 O at 1.64 Å, 1 Al at 2.07 Å and 1 O at 2.09 Å."}}, "path": {"about": "Structures and energies here are r²SCAN's as relaxed, before the final single points, and energies count from form A. A letter stands for all of a form's copies by symmetry, and a hop may be taken either way. Up to five of the lowest forms are listed, with those on the path. Other atoms than those named may lie well off their sites.", "forms": {"A": {"r2SCAN_energy_eV": 0.0, "is": "Cl on a site of O, with a displaced O atom 2.9 Å from it. Nearest to the guest are 2 Al at 2.23 Å, 4 O at 2.65 to 2.77 Å and 1 La at 2.74 Å."}, "B": {"r2SCAN_energy_eV": 0.0, "is": "Cl on a site of O, with a displaced O atom 2.9 Å from it. Nearest to the guest are 2 Al at 2.21 to 2.26 Å, 2 O at 2.56 to 2.76 Å and 1 La at 2.73 Å."}, "C": {"r2SCAN_energy_eV": 0.01, "is": "Cl on a site of O, with a displaced O atom 2.6 Å from it. Nearest to the guest are 2 Al at 2.21 to 2.26 Å, 2 O at 2.56 to 2.76 Å and 1 La at 2.72 Å."}, "D": {"r2SCAN_energy_eV": 0.03, "is": "Cl 0.3 Å from a site of O, with a displaced O atom 2.6 Å from it. Nearest to the guest are 2 Al at 2.21 to 2.26 Å, 2 O at 2.56 to 2.76 Å and 1 La at 2.73 Å."}, "E": {"r2SCAN_energy_eV": 0.03, "is": "Cl 0.3 Å from a site of O, with a displaced O atom 2.9 Å from it. Nearest to the guest are 2 Al at 2.21 to 2.26 Å, 1 O at 2.56 Å and 1 La at 2.73 Å."}, "F": {"r2SCAN_energy_eV": 0.04, "is": "Cl on a site of O, with a displaced O atom 2.6 Å from it. Nearest to the guest are 2 Al at 2.22 to 2.24 Å, 3 O at 2.60 to 2.76 Å and 1 La at 2.72 Å."}, "G": {"r2SCAN_energy_eV": 0.05, "is": "Cl on a site of O, with a displaced O atom 2.9 Å from it. Nearest to the guest are 2 Al at 2.22 to 2.23 Å, 4 O at 2.67 to 2.76 Å and 1 La at 2.75 Å."}, "H": {"r2SCAN_energy_eV": 0.06, "is": "Cl on a site of O, with a displaced O atom 3.0 Å from it. Nearest to the guest are 2 Al at 2.22 to 2.24 Å, 4 O at 2.59 to 2.77 Å and 1 La at 2.73 Å."}, "I": {"r2SCAN_energy_eV": 0.09, "is": "Cl 0.3 Å from a site of O, with a displaced O atom 2.8 Å from it. Nearest to the guest are 2 Al at 2.22 to 2.24 Å, 1 La at 2.73 Å and 3 O at 2.75 to 2.77 Å."}, "J": {"r2SCAN_energy_eV": 0.09, "is": "Cl on a site of O, with a displaced O atom 2.9 Å from it. Nearest to the guest are 2 Al at 2.22 to 2.23 Å, 1 La at 2.74 Å and 2 O at 2.75 to 2.76 Å."}, "K": {"r2SCAN_energy_eV": 0.1, "is": "Cl on a site of O, with a displaced O atom 3.1 Å from it. Nearest to the guest are 2 Al at 2.21 to 2.25 Å, 2 O at 2.57 to 2.73 Å and 1 La at 2.73 Å."}, "L": {"r2SCAN_energy_eV": 0.48, "is": "Cl on a site of O, with a displaced O atom 3.7 Å from it. Nearest to the guest are 2 Al at 2.17 to 2.27 Å, 1 O at 2.32 Å, 1 La at 2.65 Å and 1 O at 2.68 Å."}, "M": {"r2SCAN_energy_eV": 0.48, "is": "Cl 0.6 Å from a site of O, with a displaced O atom 2.3 Å from it. Nearest to the guest are 2 Al at 2.17 to 2.27 Å, 1 O at 2.32 Å, 1 La at 2.66 Å and 1 O at 2.68 Å."}, "N": {"r2SCAN_energy_eV": 0.48, "is": "Cl 0.5 Å from a site of O, with a displaced O atom 2.3 Å from it. Nearest to the guest are 2 Al at 2.17 to 2.27 Å, 1 O at 2.33 Å, 1 La at 2.65 Å and 1 O at 2.68 Å."}, "O": {"r2SCAN_energy_eV": 1.39, "is": "Cl 0.9 Å from a site of O. Nearest to the guest are 1 O at 1.63 Å and 1 Al at 2.07 Å."}, "P": {"r2SCAN_energy_eV": 1.43, "is": "Cl 0.7 Å from a site of O, with a displaced O atom 1.6 Å from it. Nearest to the guest are 1 O at 1.63 Å and 1 Al at 2.08 Å."}}, "hops": [{"hop": 1, "between": ["D", "A"], "largest_moves": "O by 0.8 Å and O by 0.8 Å", "r2SCAN_energies_along_it_eV": [0.03, 0.08, 0.19, 0.04, 0.0]}, {"hop": 2, "between": ["D", "F"], "largest_moves": "O by 0.4 Å, O by 0.4 Å, O by 0.4 Å, O by 0.3 Å, O by 0.3 Å and O by 0.3 Å", "r2SCAN_energies_along_it_eV": [0.03, 0.06, 0.09, 0.08, 0.04]}, {"hop": 3, "between": ["F", "L"], "largest_moves": "O by 1.0 Å", "r2SCAN_energies_along_it_eV": [0.04, 0.1, 0.1, 0.57, 0.48]}, {"hop": 4, "between": ["P", "L"], "largest_moves": "O by 1.1 Å and Cl by 0.4 Å", "r2SCAN_energies_along_it_eV": [1.43, 1.41, 1.72, 0.72, 0.48], "is_the_highest": true}, {"hop": 5, "between": ["P", "O"], "largest_moves": "Cl by 1.2 Å", "r2SCAN_energies_along_it_eV": [1.43, 1.4, 1.51, 1.43, 1.39]}, {"hop": 6, "between": ["O", "M"], "largest_moves": "O by 1.1 Å and Cl by 0.5 Å", "r2SCAN_energies_along_it_eV": [1.39, 1.41, 1.72, 0.71, 0.48]}, {"hop": 7, "between": ["M", "N"], "largest_moves": "O by 0.5 Å, O by 0.5 Å, O by 0.5 Å, O by 0.4 Å, O by 0.4 Å and O by 0.4 Å", "r2SCAN_energies_along_it_eV": [0.48, 0.5, 0.56, 0.52, 0.48]}, {"hop": 8, "between": ["N", "C"], "largest_moves": "O by 0.9 Å, O by 0.8 Å and Cl by 0.5 Å", "r2SCAN_energies_along_it_eV": [0.48, 0.55, 0.34, 0.05, 0.01]}, {"hop": 9, "between": ["K", "C"], "largest_moves": "O by 1.2 Å", "r2SCAN_energies_along_it_eV": [0.1, 0.3, 0.9, 0.19, 0.01]}, {"hop": 10, "between": ["L", "K"], "largest_moves": "O by 0.9 Å and O by 0.9 Å", "r2SCAN_energies_along_it_eV": [0.48, 0.69, 0.31, 0.12, 0.1]}, {"hop": 11, "between": ["H", "F"], "largest_moves": "O by 1.1 Å", "r2SCAN_energies_along_it_eV": [0.06, 0.27, 0.88, 0.37, 0.08, 0.04]}, {"hop": 12, "between": ["H", "G"], "largest_moves": "O by 0.8 Å and O by 0.8 Å", "r2SCAN_energies_along_it_eV": [0.06, 0.11, 0.32, 0.1, 0.05]}, {"hop": 13, "between": ["I", "G"], "largest_moves": "O by 1.1 Å", "r2SCAN_energies_along_it_eV": [0.09, 0.1, 0.12, 0.9, 0.05]}, {"hop": 14, "between": ["J", "I"], "largest_moves": "O by 0.9 Å", "r2SCAN_energies_along_it_eV": [0.09, 0.11, 0.86, 0.1, 0.09]}, {"hop": 15, "between": ["A", "J"], "largest_moves": "O by 1.1 Å", "r2SCAN_energies_along_it_eV": [0.0, 0.15, 0.85, 0.19, 0.09]}], "a_sequence_of_hops_that_repeats": [1, 2, 3, 4, 5, 6, 7, 8, 9, 10, 3, 11, 12, 13, 14, 15], "at_the_highest_saddle": "Nearest to the guest are 1 O at 1.82 Å and 1 Al at 2.12 Å."}, "r2SCAN_as_relaxed_by_sites_in_the_supercell_eV": {"80": 1.68, "270": 1.7, "80, for the larger cell's form and saddle": 1.65}, "structures": {"about": "The cells are the host's r²SCAN ones. The atoms are those within 4.5 Å of the guest, in Å from it, as r²SCAN relaxed them. The saddle needn't lie beside the lowest form.", "space_group": "R-3c (167)", "conventional_cell_ang": [[5.368, 0.0, 0.0], [-2.684, 4.649, 0.0], [0.0, 0.0, 13.11]], "supercell_ang": [[-8.052, -4.649, 13.11], [-8.052, 4.649, -13.11], [0.0, -9.297, -13.11]], "lowest_form": ["Cl 0.00 0.00 0.00", "Al -1.74 -0.96 1.00", "Al 1.40 1.06 -1.37", "O -0.98 1.44 1.99", "O -0.35 -1.72 2.08", "O -2.72 0.24 -0.16", "La 1.33 -2.39 -0.13", "O 1.11 2.53 -0.17", "O 2.75 0.39 -0.21", "O 1.43 -0.58 -2.32", "O -0.17 1.56 -2.32", "O -1.67 -2.24 -0.22", "La 1.42 1.02 2.20", "La -1.53 -0.65 -2.40", "O -1.86 0.35 2.23", "La -1.50 2.59 -0.17", "O 2.39 -1.27 1.94", "O -0.20 -2.82 -2.33", "O -3.12 -1.54 1.89", "O 2.51 1.92 -2.43", "Al 1.18 -2.18 3.13", "Al 3.91 -0.61 0.94", "O -2.88 1.79 -2.36", "O -0.16 3.56 2.10", "Al 1.24 -2.15 -3.40", "Al -1.48 -3.75 -1.24", "O 1.07 -0.56 4.17", "Al 1.24 4.07 0.96", "O 3.80 -2.14 -0.18", "O -0.04 -4.40 -0.13", "Al -4.13 0.91 -1.21", "Al -1.44 2.66 3.25", "Al -1.44 2.48 -3.41"], "highest_saddle": ["Cl 0.00 0.00 0.00", "O -0.31 -1.14 1.38", "Al -1.82 0.45 -0.99", "O -0.39 1.18 -2.10", "Al 1.47 -1.34 1.53", "La 1.40 2.20 0.34", "O -1.55 -1.28 -1.80", "O -1.76 2.06 0.05", "O 2.66 -0.42 0.47", "La 1.28 -1.34 -2.04", "O -2.85 -0.34 0.33", "O 1.23 -2.66 0.17", "O 1.39 0.16 2.70", "La -1.64 0.43 2.62", "O 2.40 0.95 -1.87", "La -1.58 -2.87 0.23", "O -0.17 2.44 2.34", "O 0.05 -2.34 2.80", "Al 1.15 1.89 -2.98", "O -3.07 0.94 -2.07", "Al 3.85 0.33 -0.78", "Al -1.52 3.43 1.36", "O 1.25 3.39 -1.78", "O -0.17 -3.63 -1.95", "Al 1.20 1.85 3.58", "O -2.78 -2.11 2.38", "O 2.66 -2.25 2.41", "La -1.52 3.49 -1.93", "O -0.12 4.26 0.35", "Al -1.53 -2.75 -2.99", "O 3.86 2.01 0.17", "O 1.13 0.41 -4.19", "O 2.54 2.63 2.44", "La -1.53 0.32 -4.13", "O 3.89 -1.32 -1.77", "O -0.15 -1.94 -4.03"]}, "warnings_in_any_run_including_those_set_aside": {"cutoff_below_recommended": "The cutoff of 420 eV is below the recommended 500 eV.", "neb_end_point": "The last end point is at least 0.036 eV higher than another geometry on the same side of the energy maximum, so the barrier from this end point is underestimated.", "barrier_in_doubt": "The path is highest at an end point, so it has no barrier, to the accuracy of force_tolerance.", "lost_moment": "An atom or the cell lost its initial magnetic moment."}, "run_times": ["a first look at one charge, with several r²SCAN relaxations side by side, in our DFT code (81 atoms): 159 s on 16 vCPUs (AMD EPYC).", "a stretch of the search, which is many r²SCAN relaxations and elastic bands, in our DFT code, 6 runs (81 to 271 atoms): 2,808 to 7,097 s each on 16 vCPUs (AMD EPYC).", "r²SCAN single point, in our DFT code, 2 runs (81 atoms): 14 to 18 s each on 16 vCPUs (AMD EPYC).", "r²SCAN single point, at the higher cutoff and on the finer mesh, in our DFT code, 7 runs (271 atoms): 88 to 120 s each on 16 vCPUs (AMD EPYC).", "relaxations in r²SCAN and then in HSE06, in our DFT code, 3 runs (81 atoms): 56 to 107 s each on 16 vCPUs (AMD EPYC).", "elastic bands in r²SCAN and then in HSE06, with their ends' relaxations, in our DFT code, 4 runs (81 atoms): 297 to 566 s each on 16 vCPUs (AMD EPYC, Intel Xeon).", "HSE06 single point, in our DFT code (81 atoms): 41 s on 16 vCPUs (AMD EPYC).", "r²SCAN single points that test a closed shell against spin-polarised states, in our DFT code (271 atoms): 379 s on 16 vCPUs (AMD EPYC).", "r²SCAN and HSE06 single points that test a closed shell against spin-polarised states, in our DFT code, 2 runs (81 atoms): 170 to 181 s each on 16 vCPUs (AMD EPYC)."]}